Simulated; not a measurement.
{"formula": "K3AsS3", "space_group": "P2_13", "property": "infrared spectrum", "method": {"name": "r²SCAN+rVV10, from the harmonic vibrations at Γ and the Born charges, with the response to a field in r²SCAN", "program": "dft", "known_error": "In our tests of r²SCAN on 200 measured infrared and Raman lines of 41 crystals, half of the frequencies were within 1.6% and nine in ten within 7%, soft ones worst, but no intensity was compared with a measurement."}, "notes": ["By symmetry, the optical modes are 7A + 7E, seen in Raman spectra alone; and 20T, seen in both Raman and infrared spectra.", "Only a few kinds of bond are examined in naming a mode's motion, so it may also stretch others.", "The lines are at their harmonic, transverse frequencies. Stability away from Γ wasn't calculated. Intensities are areas, averaged over directions and for a mole of the formula as it's written. A relative one has the largest as 100, and is null where symmetry forbids the line. Only the main shares of the kinetic energy are given.", "The remaining notes are on the crystal's structure and ground state.", "The gap in r²SCAN+rVV10 is typically 20 to 30% too narrow, by our tests."], "values": {"infrared_active_lines": 20, "strongest_line_cm-1": 327, "its_intensity_km_per_mol": 665, "total_intensity_km_per_mol": 1288, "highest_polar_longitudinal_frequency_cm-1": 367, "lines": [{"frequency_cm-1": 49, "symmetry": "E", "relative_intensity": null, "raman_active": true, "kinetic_energy": "As 46%, S 36%, K 18%", "motion": "shifts AsS₃ groups"}, {"frequency_cm-1": 55, "symmetry": "T", "relative_intensity": 6, "raman_active": true, "kinetic_energy": "K 44%, S 34%, As 22%"}, {"frequency_cm-1": 58, "symmetry": "A", "relative_intensity": null, "raman_active": true, "kinetic_energy": "K 50%, S 34%, As 16%"}, {"frequency_cm-1": 61, "symmetry": "T", "relative_intensity": 0, "raman_active": true, "kinetic_energy": "As 49%, S 36%, K 16%", "motion": "shifts AsS₃ groups"}, {"frequency_cm-1": 65, "symmetry": "T", "relative_intensity": 0, "raman_active": true, "kinetic_energy": "K 57%, S 24%, As 20%"}, {"frequency_cm-1": 72, "symmetry": "E", "relative_intensity": null, "raman_active": true, "kinetic_energy": "K 90%"}, {"frequency_cm-1": 77, "symmetry": "A", "relative_intensity": null, "raman_active": true, "kinetic_energy": "S 43%, K 32%, As 25%"}, {"frequency_cm-1": 81, "symmetry": "T", "relative_intensity": 2, "raman_active": true, "kinetic_energy": "K 75%, As 16%"}, {"frequency_cm-1": 86, "symmetry": "E", "relative_intensity": null, "raman_active": true, "kinetic_energy": "K 66%, S 25%"}, {"frequency_cm-1": 88, "symmetry": "T", "relative_intensity": 11, "raman_active": true, "kinetic_energy": "K 86%"}, {"frequency_cm-1": 88, "symmetry": "A", "relative_intensity": null, "raman_active": true, "kinetic_energy": "K 98%"}, {"frequency_cm-1": 90, "symmetry": "T", "relative_intensity": 0, "raman_active": true, "kinetic_energy": "K 65%, S 25%"}, {"frequency_cm-1": 105, "symmetry": "T", "relative_intensity": 8, "raman_active": true, "kinetic_energy": "K 74%, S 22%"}, {"frequency_cm-1": 118, "symmetry": "T", "relative_intensity": 1, "raman_active": true, "kinetic_energy": "K 75%, S 19%"}, {"frequency_cm-1": 120, "symmetry": "T", "relative_intensity": 4, "raman_active": true, "kinetic_energy": "K 68%, S 19%"}, {"frequency_cm-1": 137, "symmetry": "E", "relative_intensity": null, "raman_active": true, "kinetic_energy": "S 50%, K 46%"}, {"frequency_cm-1": 140, "symmetry": "T", "relative_intensity": 3, "raman_active": true, "kinetic_energy": "S 68%, K 28%"}, {"frequency_cm-1": 146, "symmetry": "T", "relative_intensity": 1, "raman_active": true, "kinetic_energy": "K 84%, S 15%"}, {"frequency_cm-1": 153, "symmetry": "A", "relative_intensity": null, "raman_active": true, "kinetic_energy": "K 77%"}, {"frequency_cm-1": 158, "symmetry": "T", "relative_intensity": 15, "raman_active": true, "kinetic_energy": "S 58%, K 40%"}, {"frequency_cm-1": 159, "symmetry": "E", "relative_intensity": null, "raman_active": true, "kinetic_energy": "K 66%, S 32%"}, {"frequency_cm-1": 166, "symmetry": "T", "relative_intensity": 0, "raman_active": true, "kinetic_energy": "S 53%, K 45%"}, {"frequency_cm-1": 173, "symmetry": "T", "relative_intensity": 3, "raman_active": true, "kinetic_energy": "K 67%, S 25%"}, {"frequency_cm-1": 177, "symmetry": "A", "relative_intensity": null, "raman_active": true, "kinetic_energy": "S 59%, K 33%"}, {"frequency_cm-1": 216, "symmetry": "E", "relative_intensity": null, "raman_active": true, "kinetic_energy": "S 84%", "motion": "bends AsS₃ groups"}, {"frequency_cm-1": 219, "symmetry": "T", "relative_intensity": 20, "raman_active": true, "kinetic_energy": "S 81%, K 16%", "motion": "bends AsS₃ groups"}, {"frequency_cm-1": 222, "symmetry": "T", "relative_intensity": 2, "raman_active": true, "kinetic_energy": "S 84%", "motion": "bends AsS₃ groups"}, {"frequency_cm-1": 233, "symmetry": "T", "relative_intensity": 12, "raman_active": true, "kinetic_energy": "S 77%, As 18%", "motion": "bends AsS₃ groups"}, {"frequency_cm-1": 235, "symmetry": "A", "relative_intensity": null, "raman_active": true, "kinetic_energy": "S 74%, As 16%", "motion": "bends AsS₃ groups"}, {"frequency_cm-1": 319, "symmetry": "E", "relative_intensity": null, "raman_active": true, "kinetic_energy": "S 64%, As 36%", "motion": "stretches As–S antisymmetrically"}, {"frequency_cm-1": 327, "symmetry": "T", "relative_intensity": 100, "raman_active": true, "kinetic_energy": "S 66%, As 33%", "motion": "stretches As–S antisymmetrically"}, {"frequency_cm-1": 329, "symmetry": "T", "relative_intensity": 0, "raman_active": true, "kinetic_energy": "S 65%, As 34%", "motion": "stretches As–S antisymmetrically"}, {"frequency_cm-1": 360, "symmetry": "A", "relative_intensity": null, "raman_active": true, "kinetic_energy": "S 78%, As 22%", "motion": "stretches As–S symmetrically"}, {"frequency_cm-1": 366, "symmetry": "T", "relative_intensity": 1, "raman_active": true, "kinetic_energy": "S 77%, As 22%", "motion": "stretches As–S symmetrically"}]}, "structure": {"cell": {"a": 9.294}, "sites": [["K", "4a", 0.0742, 0.0742, 0.0742], ["K", "4a", 0.3116, 0.3116, 0.3116], ["K", "4a", 0.8148, 0.8148, 0.8148], ["As", "4a", 0.5248, 0.5248, 0.5248], ["S", "12b", 0.0064, 0.2073, 0.4029]], "relaxed_in": "r²SCAN+rVV10", "starting_structure": "a calculated one from the Materials Project"}, "ground_state": {"method": "r²SCAN+rVV10", "program": "dft", "energy_above_hull_meV_per_atom": 0, "magnetic_order": "none"}, "notes_on_the_results": {"notes": ["The Born charges, as means over directions and each element's atoms, are 1.13 for K, 1.54 for As and −1.64 for S. A line's dipole needn't follow from the mean Born charges, since their principal values run from 0.66 to 1.36 for K, from 0.42 to 2.10 for As and from −2.60 to −1.15 for S. A flat surface's strongest phonon polariton, at which the permittivity is −1, lies at 348 cm⁻¹."]}, "run_times": {"this_property": ["r²SCAN+rVV10 finite-difference Γ-point phonons with their ground state (28 atoms, 3×3×3 k-mesh): 1.7 min on 16 vCPUs (AMD EPYC).", "r²SCAN DFPT permittivity and Born charges with their ground state (28 atoms, 3×3×3 k-mesh, further k-points of its own for the field's response): 25 s on 16 vCPUs (AMD EPYC).", "Together these used 34 vCPU-minutes."]}}